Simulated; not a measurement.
{"formula": "IrAsTe4", "space_group": "P2/m", "property": "Bader charges", "method": {"name": "r²SCAN+rVV10, with Bader's analysis of the density", "program": "our DFT code", "known_error": "In our tests on over 100 crystals, our DFT code's and VASP's mean charges of an element differed by 0.01 e in the median, and by about 0.3 e at most, in perchlorates, where our DFT code's match a calculation with all the electrons."}, "notes": ["Sites are numbered by element in the order of the structure's list, and are given only where an element's atoms differ by 0.05 e or more.", "A Bader charge is not an oxidation state: in a salt it's usually smaller, and in an alloy it also counts how the atoms share the space.", "Our own script averages the atoms' charges, and gives any maximum of the density on a bond between two like atoms of a non-metal or metalloid to those atoms.", "Electrons between the atoms, as in an electride, count as an atom's unless the density has a maximum there.", "The values leave out spin–orbit coupling."], "values": {"mean_charges_e": {"Ir": -0.38, "As": 0.07, "Te": 0.08}, "charges_of_unlike_sites_e": {"Te1": 0.0, "Te2": 0.15}, "mean_basin_volumes_Å3": {"Ir": 20.3, "As": 20.3, "Te": 28.5}}, "structure": {"cell": {"a": 5.519, "b": 3.996, "c": 7.005, "beta": 91.43}, "sites": [["Ir", "1a", 0, 0, 0], ["As", "1f", 0, 0.5, 0.5], ["Te", "2m", 0.2743, 0, 0.315], ["Te", "2n", 0.2613, 0.5, 0.8556]], "relaxed_in": "r²SCAN+rVV10", "starting_structure": "a calculated one from the Open Quantum Materials Database"}, "ground_state": {"method": "r²SCAN+rVV10", "program": "our DFT code", "energy_above_hull_meV_per_atom": 99, "magnetic_order": "none"}, "run_times": {"this_property": ["Our DFT code, r²SCAN+rVV10 single point with Bader charges (6 atoms, 576 k-points): 16 s on 16 vCPUs (Intel Xeon)."]}}